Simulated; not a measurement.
{"formula": "Ti2Ni2GaSb", "space_group": "I-42d", "property": "electric field gradients and quadrupole couplings", "method": {"name": "r²SCAN", "program": "our DFT code", "known_error": "In our tests on 74 crystals, 83 quadrupole couplings of various elements lay typically 10% from the measured ones, and within 25% four times in five, though small ones can be far off."}, "notes": ["The gradients are for atoms at rest. Vzz is the tensor's principal value of largest size. A coupling is the size of eQVzz/h, for the isotope's tabulated quadrupole moment Q (Stone, IAEA, INDC(NDS)-0833, 2021).", "Spin–orbit coupling is left out, which can move the gradients at and beside Sb. In our tests it moved some heavy elements' by next to nothing, and Bi's in Bi₂Se₃ by over half.", "The gradient at Ni is less sure than the known error says. In our repeats of gradients over 0.3 × 10²¹ V/m² that passed our other checks, our DFT code's and VASP's sizes differed by over a quarter at 17 of 48 sites of Ni and 12 of 44 of Ir, against 4% of all others.", "The remaining notes are on the crystal's structure and ground state.", "In an intermetallic compound, boride, carbide or silicide of a transition metal, the gap in r²SCAN can be too wide as well as too narrow."], "caution": "Some of these results are doubtful; see the notes after them.", "values": {"sites": {"Ti": {"Vzz_1e21_V_per_m2": 1.22, "asymmetry": 0.89, "isotope": "49Ti", "quadrupole_coupling_size_MHz": 7.28, "highest_NQR_line_MHz": 1.43}, "Ni": {"Vzz_1e21_V_per_m2": 2.87, "asymmetry": 0.94, "isotope": "61Ni", "quadrupole_coupling_size_MHz": 11.2, "highest_NQR_line_MHz": 6.39}, "Ga": {"Vzz_1e21_V_per_m2": -1.43, "asymmetry": 0.0, "isotope": "69Ga", "quadrupole_coupling_size_MHz": 5.89, "highest_NQR_line_MHz": 2.95}, "Sb": {"Vzz_1e21_V_per_m2": 2.74, "asymmetry": 0.0, "Vzz_axis": "along c", "isotope": "121Sb", "quadrupole_coupling_size_MHz": 35.9, "highest_NQR_line_MHz": 10.8}}}, "structure": {"cell": {"a": 5.783, "c": 11.537}, "sites": [["Ti", "8c", 0, 0, 0.2422], ["Ni", "8d", 0.2453, 0.25, 0.125], ["Ga", "4a", 0, 0, 0], ["Sb", "4b", 0, 0, 0.5]], "relaxed_in": "r²SCAN", "starting_structure": "a calculated one from the Open Quantum Materials Database"}, "ground_state": {"method": "r²SCAN", "program": "our DFT code", "energy_above_hull_meV_per_atom": 0, "magnetic_order": "none"}, "notes_on_the_results": {"notes": ["By Löwdin's projections, Sb's p orbital along the axis of Vzz holds 1.29 electrons, and the two across it 1.29 each on average. These counts move charge from anions to cations, so they compare only between sites with like neighbours, and to about 0.03 electron. In our tests an imbalance of under 0.2 electron followed the gradient poorly.", "Where the asymmetry is near 1, Vzz's sign and axis say little."]}, "run_times": {"this_property": ["Our DFT code, r²SCAN single point with electric field gradients (12 atoms, 200 k-points): 19 s on 4 vCPUs (AMD EPYC).", "Our DFT code, r²SCAN single point (12 atoms, 200 k-points): 24 s on 4 vCPUs (AMD EPYC).", "Together these used 2.9 vCPU-minutes."]}}